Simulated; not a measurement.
{"formula": "Sr3CaMnO6", "space_group": "R-3c", "property": "electric field gradients and quadrupole couplings", "method": {"name": "r²SCAN+U (U = 1.7 eV on Mn)", "program": "dft", "known_error": "In our tests on 74 crystals, none a known magnet or with a U, 83 quadrupole couplings lay typically 10% from the measured ones, but small ones can be far off, and in four salts with nearly degenerate d orbitals Fe's Mössbauer splittings were mostly 1.6 to 3 times too large."}, "notes": ["The gradients are for atoms at rest. Vzz is the tensor's principal value of largest size. A coupling is the size of eQVzz/h, for the isotope's tabulated quadrupole moment Q (Stone, IAEA, INDC(NDS)-0833, 2021).", "The gradients are those of the magnetic state, whose order, uneven filling of the orbitals or slight distortion can give a site a gradient or an asymmetry that the structure's symmetry forbids. Where it makes a site's atoms differ, the largest is given. An NQR line leaves out the hyperfine field of that order, which would split it.", "The remaining notes are on the crystal's structure and ground state.", "In our tests on oxides, the gap in r²SCAN with a U missed measured ones by 0.5 eV on average, and was about as often too wide as too narrow.", "r²SCAN+U can choose the wrong magnetic order, or give one to a crystal that really has none."], "structure": {"cell": {"a": 9.634, "c": 11.371}, "sites": [["Sr", "18e", 0.3643, 0, 0.25], ["Ca", "6a", 0, 0, 0.25], ["Mn", "6b", 0, 0, 0], ["O", "36f", 0.0217, 0.1733, 0.3988]], "relaxed_in": "r²SCAN+U (U = 1.7 eV on Mn)", "starting_structure": "a guess, made by putting other elements into another crystal's structure, and relaxing or resizing it with learned potentials"}, "values": {"sites": {"Sr": {"Vzz_1e21_V_per_m2": -7.45, "asymmetry": 0.52, "isotope": "87Sr", "quadrupole_coupling_size_MHz": 55.0, "highest_NQR_line_MHz": 8.96}, "Ca": {"Vzz_1e21_V_per_m2": -7.14, "asymmetry": 0.0, "isotope": "43Ca", "quadrupole_coupling_size_MHz": 7.04, "highest_NQR_line_MHz": 1.51}, "Mn": {"Vzz_1e21_V_per_m2": -0.33, "asymmetry": 0.0, "Vzz_axis": "along c", "isotope": "55Mn", "quadrupole_coupling_size_MHz": 2.67, "highest_NQR_line_MHz": 0.801}, "O": {"Vzz_1e21_V_per_m2": 7.13, "asymmetry": 0.18, "isotope": "17O", "quadrupole_coupling_size_MHz": 4.41, "highest_NQR_line_MHz": 1.32}}}, "ground_state": {"method": "r²SCAN+U", "program": "dft", "energy_above_hull_meV_per_atom": 0, "magnetic_order": "antiferromagnetic"}, "notes_on_the_results": {"notes": ["By Löwdin's projections, Mn's d orbitals hold 5.01 electrons, and dxy + dx²−y² − (dxz + dyz)/2 − dz² is 0.00, with z along the axis of Vzz. These counts move charge from anions to cations, so they compare only between sites with like neighbours, and to about 0.03 electron. A positive imbalance makes Vzz more positive, but uneven p orbitals, which aren't counted, often outweigh it."]}, "run_times": {"this_property": ["r²SCAN+U single point with electric field gradients (22 atoms, 128 k-points, spin-polarised): 25 s on 16 vCPUs (AMD EPYC).", "r²SCAN+U single point (22 atoms, 128 k-points, spin-polarised): 34 s on 16 vCPUs (AMD EPYC).", "Together these used 16 vCPU-minutes."]}}